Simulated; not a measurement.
{"material": "amorphous B₅₃C₂₆H₁₆Si₅ at 2.004 g/cm³", "family": "covalent amorphous films", "design": {"base": "B", "second": "H", "second_percent": 16, "third": "Si", "third_percent": 5, "fourth": "C", "fourth_percent": 26, "packing": 81}, "nominal_atomic_percent": {"B": 53.0, "C": 26.0, "H": 16.0, "Si": 5.0}, "method": "Learned potentials (NEPs) cooled 6 melts of about 114 atoms (starting temperature 3000 to 3300 K) at 6.6 to 120 K/ps, at the design's density. Of several coolings of each, the amorphous one of lowest energy was annealed by the learned potential PET-MAD. The amorphous ones were 6 from NEP89. r²SCAN+rVV10 then relaxed each glass's atoms at 0 K. Springs hindered gas molecules from forming while it was hot, and where there is Si they also hinder any O from bonding to C or H. The density is an input. So fast a quench leaves far more dangling bonds than a real film has, and the composition may really crystallise or unmix. VASP then calculated the cells in r²SCAN+rVV10 at one k-point, without spin. A learned potential proposes how the ions follow a strain or a field, and directions in which it slides are pinned. That can leave one cell's modulus a fifth too high. The moduli are Voigt's averages, an upper bound. Neighbours are counted within 0.4 Å of the sum of their covalent radii but not across four-membered rings, and their means are over the atoms other than hydrogen. The mean bond length averages each kind of bond's median, and leaves out bonds to hydrogen. The formation energy is from the elements' crystals and molecules, with no correction. The electrons' responses are plain r²SCAN's. The spectrum is of independent electrons on a finer mesh, with the empty bands raised by HSE06's shift. The index is at 633 nm, from ε∞ in a finite field, with that spectrum's dispersion.", "check_against_measurements": {"summary": "Against measurements on deposited films, at their measured densities, this method's mean error, and its root-mean-square error in a change, were: Young's modulus 15% high and 31% (9 cases, and 4 with no value); index 31% high and 76% (10 cases, and 7 with no value); dielectric constant κ 4% low and 23% (13 cases, and 1 with no value). Over amorphous materials of all sorts, they were 1% high and 2% for 50 bond lengths, and 1% high and 13% for 53 coordination numbers. The index did no better than predicting no change. No formation energy or thermal conductivity was compared.", "properties": {"Young's modulus": {"bar": "missed, with an error in a change of 31%, against a bar of 22% and 143% for predicting no change", "least_change_taken_as_resolved": "37%"}, "dielectric constant κ": {"bar": "missed, with an error in a change of 23%, against a bar of 15% and 40% for predicting no change", "least_change_taken_as_resolved": "27%"}, "mean bond length": {"bar": "missed, with an error in a change of 2.7% among films, against a bar of 2% and 22% for predicting no change", "least_change_taken_as_resolved": "4%"}, "mean coordination number": {"bar": "missed, with an error in a change of 13% (15% among films), against a bar of 10% and 69% for predicting no change", "least_change_taken_as_resolved": "17%"}}, "failed": {"refractive index": "an error in a change of 76%, against a bar of 3.5% and 18% for predicting no change"}}, "density_g_per_cm3": {"mean": 2.004, "standard_error": 0.0, "cells": 6}, "youngs_modulus_gpa": {"mean": 185.045, "standard_error": 5.603, "cells": 6}, "mean_coordination": {"mean": 4.6, "standard_error": 0.021, "cells": 6}, "mean_bond_length_angstrom": {"mean": 1.737, "standard_error": 0.006, "cells": 6}, "formation_energy_ev_per_atom": {"mean": 0.235, "standard_error": 0.01, "cells": 6}, "pressure_gpa": {"mean": -3.515, "standard_error": 0.781, "cells": 6}, "neighbours": {"B": {"B": {"number": 3.435, "median_distance_angstrom": 1.801}, "C": {"number": 1.255, "median_distance_angstrom": 1.597}, "H": {"number": 0.116, "median_distance_angstrom": 1.199}, "Si": {"number": 0.152, "median_distance_angstrom": 2.112}}, "C": {"B": {"number": 2.559, "median_distance_angstrom": 1.597}, "C": {"number": 0.565, "median_distance_angstrom": 1.507}, "H": {"number": 0.39, "median_distance_angstrom": 1.098}, "Si": {"number": 0.424, "median_distance_angstrom": 1.898}}, "H": {"B": {"number": 0.385, "median_distance_angstrom": 1.199}, "C": {"number": 0.633, "median_distance_angstrom": 1.098}, "Si": {"number": 0.055, "median_distance_angstrom": 1.675}}, "Si": {"B": {"number": 1.618, "median_distance_angstrom": 2.112}, "C": {"number": 2.206, "median_distance_angstrom": 1.898}, "H": {"number": 0.176, "median_distance_angstrom": 1.675}, "Si": {"number": 0.235, "median_distance_angstrom": 2.387}}}, "notes_on_the_results": {"remarks": ["Cell 1 gave no response to a field. Its ε∞ was very uneven or far too large, as a level in the gap can make it, and is left out.", "Cell 3 gave no response to a field. Its gap in r²SCAN is under 0.25 eV, which is too narrow for a finite field.", "Cell 4 gave no response to a field. Its ε∞ was very uneven or far too large, as a level in the gap can make it, and is left out.", "HSE06's highest filled and lowest empty levels at Γ, which may be a defect's, lie 0.32, 1.00, 0.32, 0.59 eV apart in the cells. It puts the six levels on each side of the gap 0.51 eV further apart, on average, than r²SCAN does."]}, "run_times": ["melt and quenches on learned NEPs in LAMMPS, and an anneal on PET-MAD-S 1.6, 6 runs (113 to 115 atoms): 3,636 to 8,027 s each on 4 vCPUs (AMD EPYC, Intel Xeon).", "r²SCAN+rVV10 relaxation in VASP, 6 runs (113 to 115 atoms): 385 to 810 s each on 16 vCPUs (AMD EPYC, Intel Xeon).", "r²SCAN response to a field in VASP, 3 runs (113 to 114 atoms): 1,117 to 1,784 s each on 16 vCPUs (AMD EPYC, Intel Xeon).", "r²SCAN+rVV10 force constants in VASP, 3 runs (113 to 114 atoms): 386 to 520 s each on 16 vCPUs (AMD EPYC, Intel Xeon).", "r²SCAN+rVV10 elastic constants in VASP, 6 runs (113 to 115 atoms): 478 to 1,026 s each on 16 vCPUs (AMD EPYC, Intel Xeon).", "HSE06 levels in VASP, 4 runs (113 to 114 atoms): 61 to 90 s each on 16 vCPUs (AMD EPYC, Intel Xeon).", "r²SCAN optical spectrum in VASP, 4 runs (113 to 114 atoms): 138 to 360 s each on 16 vCPUs (AMD EPYC).", "r²SCAN response to a field in VASP, with no result: 54 s on 16 vCPUs (AMD EPYC)."]}